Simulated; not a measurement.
{"formula": "AgPoBr4", "space_group": "Cccm", "property": "electric field gradients and quadrupole couplings", "method": {"name": "r²SCAN+rVV10", "program": "dft", "known_error": "In our tests on 74 crystals, 83 quadrupole couplings of various elements lay typically 10% from the measured ones, and within 25% four times in five, though small ones can be far off."}, "notes": ["The gradients are for atoms at rest. Vzz is the tensor's principal value of largest size. A coupling is the size of eQVzz/h, for the isotope's tabulated quadrupole moment Q (Stone, IAEA, INDC(NDS)-0833, 2021). A site's number counts its element's sites in the structure's order.", "Spin–orbit coupling is left out, which can move the gradients at and beside Po. In our tests it moved some heavy elements' by next to nothing, and Bi's in Bi₂Se₃ by over half.", "We haven't compared a gradient at Po with measurement, so the known error doesn't cover it.", "The remaining notes are on the crystal's structure and ground state.", "Nearly all the compounds of Po from which the hull is built are copies of like elements' compounds, so a missing competing phase is likelier than usual."], "caution": "Some of these results are doubtful; see the notes after them.", "structure": {"cell": {"a": 8.232, "b": 11.213, "c": 8.25}, "sites": [["Ag", "4a", 0, 0, 0.25], ["Po", "4e", 0.25, 0.25, 0], ["Br", "8h", 0, 0.2568, 0.25], ["Br", "8l", 0.2424, 0.0028, 0]], "relaxed_in": "r²SCAN+rVV10", "starting_structure": "a guess, made by putting other elements into another crystal's structure, with its cell estimated from like compounds, by learned potentials and a fit to DFT's volumes"}, "values": {"sites": {"Ag": {"Vzz_1e21_V_per_m2": 0.79, "asymmetry": 0.59}, "Po": {"Vzz_1e21_V_per_m2": 83.4, "asymmetry": 0.02}, "Br1": {"Vzz_1e21_V_per_m2": 49.3, "asymmetry": 0.26, "Vzz_axis": "towards a neighbouring Po", "isotope": "79Br", "quadrupole_coupling_size_MHz": 368, "highest_NQR_line_MHz": 186}, "Br2": {"Vzz_1e21_V_per_m2": 26.6, "asymmetry": 0.09, "Vzz_axis": "along b (towards a neighbouring Po)", "isotope": "79Br", "quadrupole_coupling_size_MHz": 198, "highest_NQR_line_MHz": 99.3}}}, "ground_state": {"method": "r²SCAN+rVV10", "program": "dft", "energy_above_hull_meV_per_atom": 46, "magnetic_order": "none"}, "notes_on_the_results": {"notes": ["By Löwdin's projections, Br1's p orbital along the axis of Vzz holds 1.49 electrons, and the two across it 1.93 each on average; Br2's p orbital along the axis of Vzz holds 1.61 electrons, and the two across it 1.89 each on average. These counts move charge from anions to cations, so they compare only between sites with like neighbours, and to about 0.03 electron. In our tests such counts followed large changes of a gradient, but not always those of about 10%.", "At Ag and Po, a coarser mesh of k-points may change the gradient by up to a quarter, or by 0.04 × 10²¹ V/m² where it is small.", "The remaining notes are on the crystal's structure and ground state.", "In our runs, under 1% of the halogen-rich crystals that began from a measured structure were metals without moments. So the real crystal may distort, split its valences or take moments, and have a gap, though HSE06 seldom opened one in such a metal's own structure."]}, "run_times": {"this_property": ["r²SCAN+rVV10 single point with electric field gradients, 2 runs (12 atoms): 21 s (240 k-points) and 35 s (480 k-points) on 16 vCPUs (Intel Xeon).", "r²SCAN+rVV10 single point (12 atoms, 240 k-points): 34 s on 16 vCPUs (Intel Xeon).", "Together these used 24 vCPU-minutes."]}}